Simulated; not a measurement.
{"formula": "CaC2", "space_group": "I4/mmm", "property": "relaxed structure and ground state", "method": {"name": "PBE", "program": "dft", "in_general": "The crystal is relaxed with density functional theory in a plane-wave PAW code, using PBE, a GGA functional, with spin. DFT starts from a learned potential's guess (PET-MAD or PET-OMat) where that lies near the starting structure, and from the starting structure too where the guess goes far. A few collinear magnetic orders are tried wherever a moment survives, and the relaxation keeps the starting symmetry unless such an order lowers it. All this is at 0 K, for perfectly ordered crystals, without zero-point energy, spin–orbit coupling, a Hubbard U or long-range dispersion forces."}, "values": {"volume_Å3_per_atom": 16.12, "density_g_per_cm3": 2.2, "formation_energy_eV_per_atom": 0.013, "band_gap_eV": 1.37, "least_direct_gap_eV": 2.39, "magnetic_order": "none"}, "structure": {"cell": {"a": 3.891, "c": 6.391}, "sites": [["Ca", "2a", 0, 0, 0], ["C", "4e", 0, 0, 0.4014]], "relaxed_in": "PBE", "starting_structure": "a calculated one from the Materials Project", "before_relaxation": {"space_group": "I4/mmm", "cell": {"a": 3.869, "c": 6.404}, "sites": [["Ca", "2a", 0, 0, 0], ["C", "4e", 0, 0, 0.4021]]}}, "notes_on_the_results": {"notes": ["Relaxed CaC₂: space group I4/mmm, 3 atoms in the primitive cell, 16.12 Å³ per atom, 2.20 g/cm³", "Neighbours: Ca has 10 C (2 at 2.57 and 8 at 2.82 Å). C has 1 C at 1.26 Å and 5 Ca (1 at 2.57 and 4 at 2.82 Å). The shortest Ca–Ca distance is 3.89 Å.", "Formation energy: 0.013 eV per atom, from fcc Ca (space group Fm-3m) and graphite (space group P6_3/mmc).", "Magnetism: no moments survive from a start with parallel spins.", "Band gap (PBE): 1.37 eV, indirect, from a point near k = (0, 0, 0.83) to the zone-boundary point k = (0.5, 0.5, 0). The least direct gap is 2.39 eV, at the zone-boundary point k = (0.5, 0.5, 0). Here k is in the reciprocal axes of the conventional cell."]}, "run_times": {"this_calculation": ["PBE single point, 2 runs (3 atoms): 3 s (800 k-points) and 4 s (200 k-points, spin-polarised) on 4 vCPUs (Intel Xeon).", "PBE relaxation (3 atoms, 200 k-points, 6 steps): 4 s on 4 vCPUs (Intel Xeon).", "PBE single point with band energies, 2 runs (3 atoms, 200 k-points): 3 s (bands at 105 k-points) and 3 s (bands at 17 k-points) on 4 vCPUs (Intel Xeon).", "Together these used 68 vCPU-seconds."]}}